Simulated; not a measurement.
{"formula": "VNi14Sn", "space_group": "P4/mmm", "property": "Bader charges", "method": {"name": "r²SCAN, with Bader's analysis of the density", "program": "our DFT code", "known_error": "In our tests on over 100 crystals, our DFT code's and VASP's mean charges of an element differed by 0.01 e in the median, and by about 0.3 e at most, in perchlorates, where our DFT code's match a calculation with all the electrons."}, "notes": ["Sites are numbered by element in the order of the structure's list, and are given only where an element's atoms differ by 0.05 e or more.", "A Bader charge is not an oxidation state: in a salt it's usually smaller, and in an alloy it also counts how the atoms share the space.", "Our own script averages the atoms' charges, and gives any maximum of the density on a bond between two like atoms of a non-metal or metalloid to those atoms.", "Electrons between the atoms, as in an electride, count as an atom's unless the density has a maximum there.", "The values leave out spin–orbit coupling.", "The remaining notes are on the crystal's structure and ground state.", "r²SCAN can give a metal moments that are too large, or that the real one lacks, and can choose the wrong order."], "values": {"mean_charges_e": {"V": 1.13, "Ni": -0.12, "Sn": 0.61}, "charges_of_unlike_sites_e": {"Ni1": 0.06, "Ni2": -0.01, "Ni3": 0.0, "Ni4": -0.3, "Ni5": -0.15}, "mean_basin_volumes_Å3": {"V": 9.4, "Ni": 11.1, "Sn": 13.9}}, "structure": {"cell": {"a": 5.032, "c": 7.051}, "sites": [["V", "1a", 0, 0, 0], ["Ni", "1b", 0, 0, 0.5], ["Ni", "1d", 0.5, 0.5, 0.5], ["Ni", "2e", 0, 0.5, 0.5], ["Ni", "2f", 0, 0.5, 0], ["Ni", "8r", 0.2442, 0.2442, 0.2593], ["Sn", "1c", 0.5, 0.5, 0]], "relaxed_in": "r²SCAN", "starting_structure": "a calculated one from the Alexandria database"}, "ground_state": {"method": "r²SCAN", "program": "our DFT code", "energy_above_hull_meV_per_atom": 51, "magnetic_order": "ferrimagnetic"}, "run_times": {"this_property": ["Our DFT code, r²SCAN single point with Bader charges (16 atoms, 1,210 k-points, spin-polarised): 1.8 min on 16 vCPUs (Intel Xeon)."]}}